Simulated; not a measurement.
{"formula": "PbTe", "space_group": "Fm-3m", "property": "relaxed structure and ground state", "method": {"name": "MS2", "program": "VASP 6.6.1", "in_general": "The crystal is relaxed with density functional theory in VASP, a plane-wave PAW code, using MS2, a meta-GGA functional, with spin. DFT starts from a learned potential's guess (PET-MAD or PET-OMat) where that lies near the starting structure, and from the starting structure too where the guess goes far. A few collinear magnetic orders are tried wherever a moment survives, and the relaxation keeps the starting symmetry unless such an order lowers it. All this is at 0 K, for perfectly ordered crystals, without zero-point energy, spin–orbit coupling, a Hubbard U or long-range dispersion forces. VASP gives the energies, forces and stresses, and our own optimiser moves the atoms and the cell, with the stress corrected for the finite cutoff. In our tests, runs on one structure settled in states up to 0.17 eV per atom apart, and volumes were up to 8% too small.", "caveats": ["Spin–orbit coupling, which is left out, may narrow or close this gap. In our tests on 186 insulators with lead, pooled over methods from PBE and r²SCAN to hybrids and G₀W₀, it took 0.3 eV off the gap in the median, and up to 1.4."]}, "values": {"volume_Å3_per_atom": 33.45, "density_g_per_cm3": 8.31, "formation_energy_eV_per_atom": -0.359, "band_gap_eV": 0.72, "least_direct_gap_eV": 0.72, "magnetic_order": "none"}, "structure": {"cell": {"a": 6.444}, "sites": [["Pb", "4a", 0, 0, 0], ["Te", "4b", 0.5, 0.5, 0.5]], "relaxed_in": "MS2", "starting_structure": "a measured one from the Crystallography Open Database", "before_relaxation": {"space_group": "Fm-3m", "cell": {"a": 6.454}, "sites": [["Pb", "4a", 0, 0, 0], ["Te", "4b", 0.5, 0.5, 0.5]]}}, "measured": ["Measured at 298 K: a = 6.454 Å (Noda et al., Acta Crystallographica C, 1987; COD 9011358). The relaxed volume is 0.5% smaller."], "notes_on_the_results": {"notes": ["Relaxed PbTe: space group Fm-3m, 2 atoms in the primitive cell, 33.45 Å³ per atom, 8.31 g/cm³", "Neighbours: Pb has 6 Te at 3.22 Å [PbTe₆ octahedron]. Te has 6 Pb at 3.22 Å.", "Formation energy: −0.359 eV per atom, from fcc Pb (space group Fm-3m) and trigonal Te (space group P3_121).", "Magnetism: no moments survive from a start with parallel spins.", "Band gap (MS2): 0.72 eV, direct, at L. Spin–orbit coupling, which is left out, may narrow or close this gap. In our tests on 186 insulators with lead, pooled over methods from PBE and r²SCAN to hybrids and G₀W₀, it took 0.3 eV off the gap in the median, and up to 1.4."]}, "run_times": {"this_calculation": ["VASP, MS2 single point, 2 runs (2 atoms): 23 s (7×7×7 k-mesh) and 31 s (4×4×4 k-mesh, spin-polarised, light settings) on 4 vCPUs (AMD EPYC).", "The learned potential PET-OMat, finite-difference Hessian to precondition DFT's relaxation (2 atoms): 13 s on 4 vCPUs (AMD EPYC).", "VASP, MS2 relaxation (2 atoms, 5×5×5 k-mesh, 4 steps): 60 s on 4 vCPUs (Intel Xeon).", "VASP, MS2 single point with band energies (2 atoms, 5×5×5 k-mesh, bands at 72 k-points): 63 s on 4 vCPUs (AMD EPYC).", "Together these used 13 vCPU-minutes."]}}